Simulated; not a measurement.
{"formula": "NaPbBiBr6", "space_group": "P-31c", "property": "electric field gradients and quadrupole couplings", "method": {"name": "r²SCAN+rVV10", "program": "dft", "known_error": "In our tests on 74 crystals, 83 quadrupole couplings of various elements lay typically 10% from the measured ones, and within 25% four times in five, though small ones can be far off."}, "notes": ["The gradients are for atoms at rest. Vzz is the tensor's principal value of largest size. A coupling is the size of eQVzz/h, for the isotope's tabulated quadrupole moment Q (Stone, IAEA, INDC(NDS)-0833, 2021, and for Bi arXiv:2503.19488). The gradients are calculated with harder PAW data than usual, which can change the gradients at elements other than Bi by about a tenth.", "Spin–orbit coupling is left out, which can move the gradients at and beside Pb and Bi. In our tests it moved some heavy elements' by next to nothing, and Bi's in Bi₂Se₃ by over half.", "The remaining notes are on the crystal's structure and ground state.", "Without spin–orbit coupling, the gap in r²SCAN+rVV10 of a compound of Pb, Bi or Po can be far wider than the real one, as it is in PbTe and Bi₂Te₃.", "With spin–orbit coupling a gap in r²SCAN+rVV10 is usually too narrow, so it needn't be nearer the real one than the gap without."], "caution": "Some of these results are doubtful; see the notes after them.", "structure": {"cell": {"a": 7.385, "c": 12.868}, "sites": [["Na", "2b", 0, 0, 0], ["Pb", "2c", "1/3", "2/3", 0.25], ["Bi", "2d", "2/3", "1/3", 0.25], ["Br", "12i", 0.0162, 0.3507, 0.6205]], "relaxed_in": "r²SCAN+rVV10", "starting_structure": "a calculated one from the Alexandria database"}, "values": {"sites": {"Na": {"Vzz_1e21_V_per_m2": 0.075, "asymmetry": 0.0, "isotope": "23Na", "quadrupole_coupling_size_MHz": 0.188, "highest_NQR_line_MHz": 0.094}, "Pb": {"Vzz_1e21_V_per_m2": 4.23, "asymmetry": 0.0}, "Bi": {"Vzz_1e21_V_per_m2": 1.9, "asymmetry": 0.0, "Vzz_axis": "along c", "isotope": "209Bi", "quadrupole_coupling_size_MHz": 19.4, "highest_NQR_line_MHz": 3.23}, "Br": {"Vzz_1e21_V_per_m2": -19.9, "asymmetry": 0.81, "isotope": "79Br", "quadrupole_coupling_size_MHz": 148, "highest_NQR_line_MHz": 81.9}}}, "ground_state": {"method": "r²SCAN+rVV10", "program": "dft", "energy_above_hull_meV_per_atom": 27, "magnetic_order": "none"}, "notes_on_the_results": {"notes": ["By Löwdin's projections, Bi's p orbital along the axis of Vzz holds 0.65 electrons, and the two across it 0.66 each on average. These counts move charge from anions to cations, so they compare only between sites with like neighbours, and to about 0.03 electron. In our tests an imbalance of under 0.2 electron followed the gradient poorly.", "Where the asymmetry is near 1, Vzz's sign and axis say little."]}, "run_times": {"this_property": ["r²SCAN+rVV10 single point with electric field gradients (18 atoms, 75 k-points, 800 eV cutoff): 39 s on 16 vCPUs (Intel Xeon).", "r²SCAN+rVV10 single point (18 atoms, 75 k-points): 18 s on 16 vCPUs (Intel Xeon).", "Together these used 15 vCPU-minutes."]}}